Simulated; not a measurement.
{"formula": "Sr2Rh3Bi4", "space_group": "Fmmm", "property": "electric field gradients and quadrupole couplings", "method": {"name": "r²SCAN+rVV10", "program": "dft", "known_error": "In our tests on 74 crystals, none a known magnet or with a U, 83 quadrupole couplings lay typically 10% from the measured ones, but small ones can be far off, and in four salts with nearly degenerate d orbitals Fe's Mössbauer splittings were mostly 1.6 to 3 times too large."}, "notes": ["The gradients are for atoms at rest. Vzz is the tensor's principal value of largest size. A coupling is the size of eQVzz/h, for the isotope's tabulated quadrupole moment Q (Stone, IAEA, INDC(NDS)-0833, 2021, and for Bi arXiv:2503.19488). A site's number counts its element's sites in the structure's order. The gradients are calculated with harder PAW data than usual, which can change the gradients at elements other than Bi by about a tenth.", "Spin–orbit coupling is left out, which can move the gradients at and beside Bi. In our tests it moved some heavy elements' by next to nothing, and Bi's in Bi₂Se₃ by over half.", "The gradients are those of the magnetic state, whose order, uneven filling of the orbitals or slight distortion can give a site a gradient or an asymmetry that the structure's symmetry forbids. Where it makes a site's atoms differ, the largest is given. An NQR line leaves out the hyperfine field of that order, which would split it.", "The remaining notes are on the crystal's structure and ground state.", "The magnetic orders were compared without spin–orbit coupling, which is strong on Rh, and can change which is lowest."], "caution": "Some of these results are doubtful; see the notes after them.", "structure": {"cell": {"a": 6.037, "b": 10.732, "c": 14.04}, "sites": [["Sr", "8i", 0, 0, 0.3757], ["Rh", "4a", 0, 0, 0], ["Rh", "8e", 0.25, 0.25, 0], ["Bi", "16m", 0, 0.1616, 0.1474]], "relaxed_in": "r²SCAN+rVV10", "starting_structure": "a calculated one from the Alexandria database"}, "values": {"sites": {"Sr": {"Vzz_1e21_V_per_m2": 6.14, "asymmetry": 0.19, "isotope": "87Sr", "quadrupole_coupling_size_MHz": 45.3, "highest_NQR_line_MHz": 7.52}, "Rh1": {"Vzz_1e21_V_per_m2": -4.68, "asymmetry": 0.17}, "Rh2": {"Vzz_1e21_V_per_m2": -3.46, "asymmetry": 0.48}, "Bi": {"Vzz_1e21_V_per_m2": -44.7, "asymmetry": 0.19, "Vzz_axis": "at 49° to its shortest bond (to Rh)", "isotope": "209Bi", "quadrupole_coupling_size_MHz": 457, "highest_NQR_line_MHz": 75.9}}}, "ground_state": {"method": "r²SCAN+rVV10", "program": "dft", "energy_above_hull_meV_per_atom": 51, "magnetic_order": "ferromagnetic", "kind_of_order_is_decided_in_this_method": false}, "notes_on_the_results": {"notes": ["By Löwdin's projections, Bi's p orbital along the axis of Vzz holds 1.21 electrons, and the two across it 1.06 each on average. These counts move charge from anions to cations, so they compare only between sites with like neighbours, and to about 0.03 electron. In our tests an imbalance of under 0.2 electron followed the gradient poorly.", "At Sr, Rh1 and Rh2, a coarser mesh of k-points may change the gradient by up to a quarter, or by 0.04 × 10²¹ V/m² where it is small.", "The remaining notes are on the crystal's structure and ground state.", "The magnetic order is undecided, since the lowest states are too close to rank with confidence. DFT often gives a metal weak moments that the real one lacks, so this one's may not be real."]}, "run_times": {"this_property": ["r²SCAN+rVV10 single point with electric field gradients, 2 runs (9 atoms, spin-polarised, 800 eV cutoff): 2.3 min (864 k-points) and 4.9 min (1,920 k-points) on 16 vCPUs.", "r²SCAN+rVV10 single point (9 atoms, 480 k-points, spin-polarised): 47 s on 16 vCPUs (AMD EPYC).", "Together these used 2.1 vCPU-hours."]}}